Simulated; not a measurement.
{"material": "amorphous Al₀.₇Y₀.₃O₁.₅ on monolayer WSe₂", "family": "amorphous insulators on monolayer channels", "design": {"channel": "WSe2", "host": "Al", "guest": "Y", "share": 0.3, "nitrogen": 0}, "what": "one periodic stack of amorphous Al₀.₇Y₀.₃O₁.₅ and monolayer WSe₂, with two interfaces", "formula": "Al38W12Y16H8O85Se24", "method": "A stack is periodic, with one perfect trigonal prismatic sheet of 12 formula units between the two faces of a film of the insulator. The film was melted and quenched alone by the learned potential PET-MAD, with every mass set to 25 u, and four hydrogens on each face, which extra anions balance (two H₂O in an oxide). Restraints kept it within 21 Å, the anions apart, and each hydrogen on an anion near its face. That potential, with D3's dispersion, laid the sheet on the film and set the stack's height. Then r²SCAN+rVV10 relaxed its atoms for up to about eight steps at Γ, and r²SCAN at one other k-point lined up the sheet and the film's middle by the potentials at their atoms. The insulator's edges are medians over 6 cells of the glass alone, which PET-MAD quenched and r²SCAN relaxed. They are from PBE0 with 1/ε∞ of exact exchange, in one snapshot of PET-MAD's zero-point and 300 K vibrations. The sheet is cut from the 2H crystal, as r²SCAN+rVV10 relaxes that. Its edges are the free sheet's in HSE06, each moved as spin–orbit coupling moves r²SCAN's. The code is our DFT code, but for the crystal, the spin–orbit shifts and the glass's ε∞, which are VASP's.", "check_against_measurements": {"summary": "This method failed its check, against 20 barriers for holes by photoemission on MoS₂ and WS₂ of one or more layers. A change of insulator was 1.31 eV off (root mean square), where 0.5 was allowed and predicting no change gives 1.28. The values were 1.0 eV off, and the worst, one each of TiO₂ and ZnO, 2.5 eV. Three changes of channel on silica were 0.95 eV off, against 0.57. Six conduction edges by internal photoemission were from 0.4 eV too low to 1.4 eV too high. These figures are from before hydrogen was tethered to the anions in the melt. The channel's gap, which the barrier for electrons subtracts, is unchecked, as are the density, the permittivity and the bonds.", "properties": {}}, "caveats": ["The barriers rest on the dipoles of the film's faces, which the potential and the assumed amount of hydrogen set, and the standard errors leave that out. The potential feels no long-range field, and nothing keeps a film unpolarised. So a stack's barriers are for the film's middle, between faces whose own can differ by 2 eV. An insulator that is grown on a sheet may meet it quite differently, and its screening of the sheet's gap isn't included.", "A stack has a gap if r²SCAN gives it over 0.3 eV at its one k-point. The others are averaged in, and the mean is unsound if they are the majority.", "By our own rule, a cell is partly crystallised if its cations' strongest Bragg peak is over half a perfect crystal's. Glassy ones have 0.15 to 0.4 of it, and some lie between.", "The hybrid's gaps of these glasses can miss those of real films by about 2 eV either way. Silica's is 9.9 eV against a measured 8.9 (Afanas'ev and Stesmans, 2000).", "The quick quench leaves defects in some films, such as molecules of water, or silicon with under four anions."], "this_stack": {"electron_barrier_ev": 1.976, "hole_barrier_ev": 2.838, "r2scan_gap_at_one_k_point_ev": 2.271}, "mean_of_all_stacks": {"electron_barrier_ev": 1.811, "hole_barrier_ev": 3.004, "percent_with_a_gap": 100.0}, "partly_crystallised": false, "strongest_bragg_peak_of_the_cations": 0.221, "closest_pair_across_without_hydrogen": {"atoms": "Se–Al", "angstrom": 2.86}, "hydrogens_on_no_anion": 0, "oxygens_with_two_or_more_hydrogens": 0, "quench_ps": 14.4, "structure_from_learned_potential": {"lattice_angstrom": [[11.424, 0.0, 0.0], [-5.712, 9.894, 0.0], [0.0, 0.0, 24.931]], "sites_fractional": [["W", 0.167, 0.6322, 0.0617], ["Se", 0.8346, 0.2989, 0.9954], ["Se", 0.8329, 0.2976, 0.1282], ["W", 0.3343, 0.965, 0.0618], ["Se", 0.0004, 0.6312, 0.995], ["Se", 0.0015, 0.6324, 0.1292], ["W", 0.1681, 0.1324, 0.0611], ["Se", 0.8347, 0.7985, 0.9966], ["Se", 0.8341, 0.799, 0.1286], ["W", 0.3342, 0.4669, 0.0612], ["Se", 0.0011, 0.1329, 0.9949], ["Se", 0.0008, 0.1298, 0.1274], ["W", 0.5004, 0.7988, 0.0616], ["Se", 0.167, 0.4655, 0.9946], ["Se", 0.168, 0.4664, 0.1281], ["W", 0.4996, 0.2971, 0.0625], ["Se", 0.1673, 0.9647, 0.9949], ["Se", 0.1676, 0.9659, 0.1281], ["W", 0.666, 0.6317, 0.0625], ["Se", 0.3353, 0.2995, 0.9951], ["Se", 0.3333, 0.3003, 0.1278], ["W", 0.8334, 0.9658, 0.0614], ["Se", 0.5011, 0.6325, 0.9949], ["Se", 0.4997, 0.6325, 0.1286], ["W", 0.6664, 0.1311, 0.0617], ["Se", 0.3338, 0.7984, 0.9948], ["Se", 0.3339, 0.7987, 0.1286], ["W", 0.8357, 0.466, 0.0625], ["Se", 0.5002, 0.1318, 0.9952], ["Se", 0.4999, 0.1309, 0.1289], ["W", 0.0016, 0.7976, 0.0621], ["Se", 0.6671, 0.4631, 0.9971], ["Se", 0.6672, 0.4653, 0.1289], ["W", 0.0014, 0.2992, 0.0617], ["Se", 0.6675, 0.9654, 0.9946], ["Se", 0.6669, 0.9651, 0.1283], ["O", 0.0408, 0.5529, 0.683], ["O", 0.2516, 0.2009, 0.3817], ["Al", 0.2983, 0.9576, 0.7039], ["Al", 0.157, 0.3851, 0.8358], ["O", 0.32, 0.0603, 0.7578], ["Al", 0.5578, 0.5654, 0.3112], ["O", 0.9736, 0.0782, 0.3729], ["Y", 0.6287, 0.0298, 0.659], ["O", 0.4176, 0.4056, 0.5071], ["O", 0.894, 0.9715, 0.8897], ["Y", 0.7013, 0.8643, 0.5561], ["Al", 0.6313, 0.0076, 0.8013], ["Al", 0.6836, 0.5639, 0.8246], ["O", 0.6561, 0.2722, 0.6039], ["Al", 0.4011, 0.9317, 0.3421], ["Y", 0.9668, 0.9108, 0.6566], ["O", 0.129, 0.1128, 0.6976], ["O", 0.8385, 0.7705, 0.5901], ["O", 0.7913, 0.0176, 0.7959], ["O", 0.4425, 0.6434, 0.7093], ["O", 0.5397, 0.8302, 0.6196], ["Y", 0.9603, 0.0991, 0.2885], ["O", 0.6666, 0.9712, 0.491], ["O", 0.2378, 0.6124, 0.6275], ["O", 0.6431, 0.6325, 0.2513], ["Al", 0.6518, 0.4086, 0.3906], ["O", 0.0224, 0.4128, 0.455], ["Al", 0.0878, 0.453, 0.6411], ["O", 0.9667, 0.6423, 0.5154], ["O", 0.1762, 0.7913, 0.5999], ["O", 0.3803, 0.0215, 0.3953], ["O", 0.9888, 0.4246, 0.583], ["Al", 0.3951, 0.4705, 0.7441], ["Al", 0.1006, 0.0388, 0.3743], ["Al", 0.5325, 0.2469, 0.6495], ["O", 0.8314, 0.5538, 0.8056], ["O", 0.2816, 0.4934, 0.7861], ["O", 0.2636, 0.5468, 0.5064], ["Al", 0.3244, 0.2863, 0.453], ["O", 0.8507, 0.2245, 0.3059], ["O", 0.6995, 0.6337, 0.894], ["O", 0.2956, 0.4291, 0.4162], ["O", 0.7674, 0.2693, 0.5149], ["Al", 0.6489, 0.0912, 0.5248], ["O", 0.3701, 0.0198, 0.2919], ["Y", 0.623, 0.685, 0.4239], ["O", 0.72, 0.8863, 0.3954], ["O", 0.7779, 0.2002, 0.4122], ["O", 0.3339, 0.2921, 0.7805], ["O", 0.1433, 0.2435, 0.4833], ["O", 0.7784, 0.7562, 0.8143], ["O", 0.702, 0.5032, 0.5438], ["O", 0.0605, 0.4614, 0.8488], ["O", 0.0985, 0.0025, 0.3052], ["Y", 0.9012, 0.1998, 0.736], ["Al", 0.9709, 0.5113, 0.8074], ["O", 0.4245, 0.0648, 0.6561], ["Al", 0.687, 0.5386, 0.705], ["O", 0.1405, 0.8104, 0.246], ["Al", 0.2025, 0.1228, 0.7624], ["Al", 0.6372, 0.8694, 0.3347], ["O", 0.5204, 0.8354, 0.7952], ["O", 0.7954, 0.9777, 0.6864], ["Al", 0.1741, 0.2617, 0.6628], ["Al", 0.7105, 0.1766, 0.347], ["Y", 0.1424, 0.6372, 0.5379], ["Al", 0.2648, 0.3573, 0.3521], ["O", 0.5338, 0.6936, 0.3384], ["O", 0.5949, 0.1037, 0.8474], ["Y", 0.0017, 0.8514, 0.5066], ["O", 0.4978, 0.323, 0.425], ["O", 0.5834, 0.9938, 0.3371], ["Al", 0.0111, 0.3676, 0.2868], ["O", 0.1219, 0.3233, 0.3179], ["Al", 0.8087, 0.5739, 0.4884], ["Al", 0.2747, 0.9917, 0.4496], ["O", 0.9231, 0.009, 0.5175], ["Y", 0.2993, 0.9996, 0.5708], ["O", 0.5607, 0.6949, 0.5061], ["O", 0.0398, 0.2237, 0.8073], ["O", 0.3156, 0.812, 0.7024], ["Al", 0.161, 0.7191, 0.663], ["O", 0.6301, 0.1, 0.7447], ["O", 0.2213, 0.8647, 0.4992], ["Al", 0.8511, 0.3423, 0.4539], ["O", 0.8344, 0.2757, 0.6636], ["O", 0.9866, 0.7843, 0.8749], ["Y", 0.5249, 0.22, 0.7885], ["O", 0.0157, 0.2776, 0.2275], ["O", 0.1331, 0.2532, 0.5962], ["Y", 0.4189, 0.2068, 0.3313], ["O", 0.106, 0.9443, 0.4272], ["Y", 0.6773, 0.7972, 0.7466], ["O", 0.806, 0.7146, 0.4638], ["Al", 0.1608, 0.6989, 0.2856], ["O", 0.344, 0.3789, 0.6814], ["Al", 0.4451, 0.4319, 0.6238], ["O", 0.5842, 0.5517, 0.7592], ["Y", 0.9831, 0.7747, 0.7794], ["Al", 0.8409, 0.8028, 0.8823], ["Al", 0.4116, 0.6708, 0.6414], ["O", 0.7516, 0.9115, 0.2788], ["Al", 0.8681, 0.4308, 0.6937], ["O", 0.8211, 0.7326, 0.711], ["Al", 0.0868, 0.1405, 0.5434], ["O", 0.2899, 0.7634, 0.3311], ["O", 0.4135, 0.5509, 0.5953], ["O", 0.1159, 0.8529, 0.6941], ["O", 0.352, 0.155, 0.8617], ["O", 0.7793, 0.4479, 0.4396], ["Al", 0.7584, 0.5941, 0.604], ["O", 0.6395, 0.2851, 0.3436], ["O", 0.4109, 0.4037, 0.3134], ["O", 0.7409, 0.0953, 0.5843], ["O", 0.3029, 0.1538, 0.2406], ["O", 0.4327, 0.2794, 0.6032], ["Al", 0.2125, 0.979, 0.2628], ["O", 0.2648, 0.3641, 0.8802], ["Y", 0.3102, 0.6933, 0.7735], ["Al", 0.1686, 0.4069, 0.4641], ["O", 0.4945, 0.0803, 0.5305], ["Al", 0.9479, 0.0531, 0.8289], ["O", 0.6104, 0.5487, 0.6437], ["O", 0.1045, 0.6748, 0.7866], ["O", 0.052, 0.9983, 0.7946], ["O", 0.8811, 0.3798, 0.7594], ["O", 0.5945, 0.3419, 0.7105], ["O", 0.1094, 0.0081, 0.5755], ["Y", 0.5391, 0.2948, 0.5216], ["O", 0.0497, 0.5307, 0.2823], ["Al", 0.8166, 0.2851, 0.5897], ["O", 0.6578, 0.5516, 0.3634], ["Al", 0.3734, 0.3193, 0.8522], ["O", 0.8115, 0.5297, 0.6605], ["O", 0.5528, 0.3978, 0.8429], ["O", 0.0887, 0.3398, 0.6888], ["Y", 0.8525, 0.0619, 0.4416], ["Al", 0.4134, 0.5509, 0.5252], ["O", 0.314, 0.1386, 0.4897], ["H", 0.7325, 0.8264, 0.2614], ["H", 0.2662, 0.2055, 0.2252], ["H", 0.6771, 0.5874, 0.2292], ["H", 0.9502, 0.2648, 0.2004], ["H", 0.5853, 0.0922, 0.8856], ["H", 0.0678, 0.8564, 0.8904], ["H", 0.6785, 0.5744, 0.9246], ["H", 0.3594, 0.122, 0.8962]]}, "structure_after_r2scan": {"lattice_angstrom": [[11.424, 0.0, 0.0], [-5.712, 9.894, 0.0], [0.0, 0.0, 24.931]], "sites_fractional": [["W", 0.1769, 0.6271, 0.0608], ["Se", 0.8454, 0.2949, 0.9941], ["Se", 0.8437, 0.294, 0.1271], ["W", 0.3448, 0.9609, 0.061], ["Se", 0.0113, 0.6272, 0.9933], ["Se", 0.0123, 0.6281, 0.1288], ["W", 0.1785, 0.128, 0.0602], ["Se", 0.845, 0.7949, 0.996], ["Se", 0.8449, 0.795, 0.1278], ["W", 0.3445, 0.4626, 0.0602], ["Se", 0.0122, 0.1292, 0.9932], ["Se", 0.0125, 0.1261, 0.1271], ["W", 0.5118, 0.7946, 0.0608], ["Se", 0.1775, 0.4613, 0.9931], ["Se", 0.1788, 0.462, 0.1278], ["W", 0.5105, 0.2928, 0.0616], ["Se", 0.1782, 0.9606, 0.9936], ["Se", 0.1781, 0.9613, 0.1274], ["W", 0.6758, 0.6269, 0.0616], ["Se", 0.3462, 0.2954, 0.9938], ["Se", 0.3442, 0.2962, 0.1272], ["W", 0.8451, 0.963, 0.0605], ["Se", 0.5108, 0.6283, 0.9936], ["Se", 0.5098, 0.6278, 0.1282], ["W", 0.6769, 0.1267, 0.0608], ["Se", 0.3445, 0.794, 0.9938], ["Se", 0.3445, 0.794, 0.1279], ["W", 0.8467, 0.4628, 0.0613], ["Se", 0.5109, 0.1274, 0.9939], ["Se", 0.5107, 0.1264, 0.1285], ["W", 0.0125, 0.7932, 0.0611], ["Se", 0.6775, 0.4586, 0.9958], ["Se", 0.6779, 0.4609, 0.1284], ["W", 0.0128, 0.2947, 0.0608], ["Se", 0.6782, 0.9614, 0.9933], ["Se", 0.6782, 0.9613, 0.128], ["O", 0.039, 0.5552, 0.6822], ["O", 0.2468, 0.2022, 0.3831], ["Al", 0.2974, 0.9595, 0.704], ["Al", 0.1558, 0.3868, 0.8363], ["O", 0.3187, 0.0629, 0.7575], ["Al", 0.554, 0.5656, 0.3118], ["O", 0.9676, 0.077, 0.3741], ["Y", 0.6279, 0.0314, 0.6592], ["O", 0.4165, 0.4075, 0.5077], ["O", 0.8931, 0.971, 0.8895], ["Y", 0.6982, 0.8644, 0.5563], ["Al", 0.6304, 0.0101, 0.8012], ["Al", 0.6826, 0.5648, 0.8243], ["O", 0.6548, 0.2742, 0.6037], ["Al", 0.3952, 0.9316, 0.3423], ["Y", 0.963, 0.9133, 0.6572], ["O", 0.1263, 0.116, 0.6979], ["O", 0.8378, 0.7714, 0.5899], ["O", 0.7902, 0.0195, 0.7959], ["O", 0.4399, 0.6442, 0.7094], ["O", 0.5387, 0.8314, 0.62], ["Y", 0.9557, 0.0963, 0.2898], ["O", 0.6628, 0.9712, 0.4919], ["O", 0.2368, 0.6163, 0.6271], ["O", 0.6437, 0.6332, 0.2525], ["Al", 0.6471, 0.4082, 0.3906], ["O", 0.0167, 0.4077, 0.4532], ["Al", 0.0871, 0.4558, 0.6403], ["O", 0.9653, 0.6435, 0.5141], ["O", 0.1726, 0.7944, 0.6003], ["O", 0.3738, 0.0211, 0.3954], ["O", 0.9863, 0.4263, 0.5827], ["Al", 0.3933, 0.4715, 0.7443], ["Al", 0.0961, 0.0398, 0.3761], ["Al", 0.5318, 0.2486, 0.6494], ["O", 0.8303, 0.5552, 0.8052], ["O", 0.2815, 0.4954, 0.7868], ["O", 0.2584, 0.5463, 0.507], ["Al", 0.3215, 0.2879, 0.4537], ["O", 0.8457, 0.2233, 0.3061], ["O", 0.7016, 0.6345, 0.8939], ["O", 0.2943, 0.4311, 0.4171], ["O", 0.7649, 0.2694, 0.5147], ["Al", 0.6457, 0.0919, 0.5252], ["O", 0.3658, 0.0208, 0.292], ["Y", 0.6191, 0.6856, 0.4244], ["O", 0.7132, 0.8876, 0.3962], ["O", 0.7692, 0.1989, 0.4121], ["O", 0.3325, 0.2936, 0.7806], ["O", 0.1425, 0.2454, 0.4837], ["O", 0.7762, 0.7566, 0.8138], ["O", 0.7009, 0.5042, 0.5438], ["O", 0.0593, 0.4631, 0.8494], ["O", 0.0955, 0.0029, 0.3072], ["Y", 0.9007, 0.2018, 0.7358], ["Al", 0.9699, 0.5127, 0.8077], ["O", 0.4235, 0.0664, 0.6562], ["Al", 0.6848, 0.5404, 0.7048], ["O", 0.1331, 0.8093, 0.2472], ["Al", 0.2005, 0.1244, 0.7624], ["Al", 0.631, 0.8692, 0.3354], ["O", 0.5193, 0.8378, 0.7945], ["O", 0.7944, 0.9783, 0.6861], ["Al", 0.1726, 0.265, 0.6631], ["Al", 0.7043, 0.1762, 0.3466], ["Y", 0.1434, 0.6448, 0.5374], ["Al", 0.2616, 0.3589, 0.353], ["O", 0.5283, 0.6934, 0.3386], ["O", 0.5932, 0.1066, 0.8466], ["Y", 0.9977, 0.8523, 0.5084], ["O", 0.4935, 0.3221, 0.4249], ["O", 0.5774, 0.9938, 0.3372], ["Al", 0.0071, 0.3649, 0.287], ["O", 0.1165, 0.322, 0.32], ["Al", 0.8065, 0.5754, 0.4881], ["Al", 0.2708, 0.9928, 0.4505], ["O", 0.9201, 0.0115, 0.5182], ["Y", 0.2971, 0.0038, 0.5717], ["O", 0.555, 0.6959, 0.506], ["O", 0.039, 0.2256, 0.8076], ["O", 0.3145, 0.8143, 0.7023], ["Al", 0.1599, 0.7211, 0.663], ["O", 0.6299, 0.1016, 0.7443], ["O", 0.2187, 0.8667, 0.5003], ["Al", 0.8461, 0.342, 0.4534], ["O", 0.8326, 0.277, 0.6636], ["O", 0.9873, 0.7856, 0.8744], ["Y", 0.523, 0.2217, 0.7883], ["O", 0.0146, 0.2729, 0.2286], ["O", 0.1319, 0.2565, 0.5964], ["Y", 0.4127, 0.2063, 0.3321], ["O", 0.1017, 0.9458, 0.429], ["Y", 0.6749, 0.7988, 0.7463], ["O", 0.8015, 0.7162, 0.4649], ["Al", 0.153, 0.6971, 0.2864], ["O", 0.3429, 0.3808, 0.6815], ["Al", 0.4431, 0.433, 0.6235], ["O", 0.582, 0.5531, 0.759], ["Y", 0.9823, 0.7757, 0.7786], ["Al", 0.841, 0.803, 0.8812], ["Al", 0.4097, 0.6723, 0.6417], ["O", 0.7465, 0.9116, 0.28], ["Al", 0.8672, 0.4325, 0.6938], ["O", 0.819, 0.7341, 0.7108], ["Al", 0.0845, 0.1429, 0.5438], ["O", 0.2831, 0.7631, 0.3315], ["O", 0.4108, 0.5522, 0.5956], ["O", 0.115, 0.8559, 0.6946], ["O", 0.349, 0.1557, 0.861], ["O", 0.7752, 0.4484, 0.4395], ["Al", 0.7571, 0.5951, 0.604], ["O", 0.6336, 0.2847, 0.3432], ["O", 0.4067, 0.4039, 0.314], ["O", 0.7397, 0.0968, 0.5843], ["O", 0.2917, 0.1498, 0.2392], ["O", 0.4311, 0.2805, 0.6033], ["Al", 0.207, 0.9783, 0.2639], ["O", 0.2633, 0.3653, 0.8807], ["Y", 0.3089, 0.6944, 0.7735], ["Al", 0.1647, 0.4074, 0.4642], ["O", 0.4914, 0.0809, 0.5313], ["Al", 0.9465, 0.0548, 0.829], ["O", 0.6086, 0.5501, 0.6433], ["O", 0.1031, 0.6756, 0.786], ["O", 0.0496, 0.9991, 0.7942], ["O", 0.8817, 0.3818, 0.7593], ["O", 0.5926, 0.3437, 0.7103], ["O", 0.1068, 0.0113, 0.5761], ["Y", 0.5374, 0.2957, 0.5215], ["O", 0.0462, 0.5285, 0.2815], ["Al", 0.8154, 0.2868, 0.5897], ["O", 0.6536, 0.552, 0.3642], ["Al", 0.3719, 0.3209, 0.8524], ["O", 0.8092, 0.5306, 0.6607], ["O", 0.5513, 0.3994, 0.8429], ["O", 0.0888, 0.3446, 0.6888], ["Y", 0.8474, 0.0639, 0.4424], ["Al", 0.4091, 0.5513, 0.5255], ["O", 0.3116, 0.1402, 0.4903], ["H", 0.7276, 0.8261, 0.263], ["H", 0.2527, 0.2018, 0.2261], ["H", 0.6998, 0.6016, 0.2371], ["H", 0.9509, 0.2601, 0.2007], ["H", 0.5793, 0.0956, 0.8847], ["H", 0.0682, 0.8605, 0.889], ["H", 0.6823, 0.5739, 0.9238], ["H", 0.3483, 0.1178, 0.8955]]}, "definitions": "The barrier for holes is the channel's valence edge less the insulator's, and that for electrons is the insulator's conduction edge less the channel's. By our own rule, the glass's valence edge passes over one filled level for every 20 anions, which in oxides usually puts it 0.2 to 0.7 eV under the highest, and with nitrogen can put it further. Its conduction edge passes over up to as many empty levels that are spread over fewer than ten atoms.", "run_times": ["r²SCAN and HSE06 on the channel in our DFT code, 2 runs (3 to 12 atoms): 24 to 45 s each on 16 vCPUs (AMD EPYC, Intel Xeon).", "melt, quench and vibrations of the glass with PET-MAD, 6 runs (115 atoms): 1,015 to 2,264 s each on 4 vCPUs (AMD EPYC, Intel Xeon).", "r²SCAN relaxation of the glass in our DFT code, 6 runs (115 atoms): 102 to 998 s each on 16 vCPUs (AMD EPYC, Intel Xeon).", "levels of the glass in our DFT code, once with HSE06 and twice with dielectric-dependent PBE0, 6 runs (115 atoms): 194 to 282 s each on 16 vCPUs (AMD EPYC, Intel Xeon).", "melt and quench of the film with PET-MAD, 16 runs (147 atoms): 1,697 to 2,931 s each on 4 vCPUs (AMD EPYC).", "relaxation of the sheet on the film with PET-MAD and D3, 16 runs (183 atoms): 533 to 839 s each on 4 vCPUs (AMD EPYC).", "r²SCAN+rVV10 relaxation of the stack in our DFT code, 16 runs (183 atoms): 62 to 148 s each on 16 vCPUs (AMD EPYC, Intel Xeon)."]}